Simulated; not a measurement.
{"formula": "GaAlO3", "space_group": "C2/m", "property": "Raman spectrum", "method": {"name": "harmonic modes at Γ, from force constants, Born charges and Raman tensors by perturbation theory in r²SCAN, with Placzek's formula for a powder's areas at 532 nm and 300 K, off resonance", "program": "The DFT code, with our own scripts for the modes, their symmetries and their areas", "known_error": "In our tests on 40 insulators, half of 110 measured Raman lines were met within 1.4%, and nine in ten within 7%; the line of largest area was the one that is measured strongest in 8 of 10 crystals (whose spectra we took from memory), and no efficiency was set against a measured one."}, "notes": ["Strongest means of largest area. Widths aren't calculated, and a narrow line may stand taller.", "The remaining notes are on the crystal's structure and ground state.", "The gap in r²SCAN is typically 20 to 30% too narrow, by our tests."], "values": {"lines_allowed_by_symmetry": 15, "strongest_line_cm-1": 801, "strongest_line_percent_of_area": 41, "strongest_line_efficiency_1e-9_per_cm_per_sr": 54, "total_efficiency_1e-9_per_cm_per_sr": 130, "lines": [{"frequency_cm-1": 121, "symmetry": "Bg", "area_percent_of_strongest": 5, "kinetic_energy_and_motion": "Ga 86%"}, {"frequency_cm-1": 156, "symmetry": "Ag", "area_percent_of_strongest": 1, "kinetic_energy_and_motion": "Ga 66%, Al 19%"}, {"frequency_cm-1": 198, "symmetry": "Ag", "area_percent_of_strongest": 5, "kinetic_energy_and_motion": "Ga 80%"}, {"frequency_cm-1": 232, "symmetry": "Bg", "area_percent_of_strongest": 1, "kinetic_energy_and_motion": "Al 67%, O 32%"}, {"frequency_cm-1": 241, "symmetry": "Ag", "area_percent_of_strongest": 35, "kinetic_energy_and_motion": "O 78%, Al 18%"}, {"frequency_cm-1": 397, "symmetry": "Bg", "area_percent_of_strongest": 2, "kinetic_energy_and_motion": "O 95%"}, {"frequency_cm-1": 410, "symmetry": "Ag", "area_percent_of_strongest": 27, "kinetic_energy_and_motion": "O 83%, Al 16%"}, {"frequency_cm-1": 431, "symmetry": "Ag", "area_percent_of_strongest": 8, "kinetic_energy_and_motion": "O 53%, Al 35%; stretches Al–O"}, {"frequency_cm-1": 520, "symmetry": "Bg", "area_percent_of_strongest": 4, "kinetic_energy_and_motion": "O 73%, Al 27%; stretches Al–O"}, {"frequency_cm-1": 531, "symmetry": "Ag", "area_percent_of_strongest": 5, "kinetic_energy_and_motion": "Al 66%, O 21%"}, {"frequency_cm-1": 547, "symmetry": "Ag", "area_percent_of_strongest": 5, "kinetic_energy_and_motion": "O 65%, Al 29%"}, {"frequency_cm-1": 656, "symmetry": "Bg", "area_percent_of_strongest": 10, "kinetic_energy_and_motion": "O 86%; stretches Ga–O"}, {"frequency_cm-1": 668, "symmetry": "Ag", "area_percent_of_strongest": 16, "kinetic_energy_and_motion": "O 89%; stretches Ga–O and Al–O"}, {"frequency_cm-1": 695, "symmetry": "Ag", "area_percent_of_strongest": 17, "kinetic_energy_and_motion": "O 92%; stretches Ga–O and Al–O"}, {"frequency_cm-1": 801, "symmetry": "Ag", "area_percent_of_strongest": 100, "kinetic_energy_and_motion": "O 93%; stretches Ga–O"}], "optical_modes_by_where_symmetry_allows_them": {"Raman": "10Ag + 5Bg", "infrared": "4Au + 8Bu"}, "mean_electronic_permittivity": 3.34}, "structure": {"cell": {"a": 12.003, "b": 2.954, "c": 5.724, "beta": 104.26}, "sites": [["Ga", "4i", 0.0915, 0, 0.2969], ["Al", "4i", 0.3399, 0, 0.1816], ["O", "4i", 0.1651, 0, 0.6174], ["O", "4i", 0.1751, 0, 0.0611], ["O", "4i", 0.4988, 0, 0.2409]], "relaxed_in": "r²SCAN", "starting_structure": "an ordered model of a disordered alloy, made by putting other elements into a structure from the Materials Project or the Crystallography Open Database and relaxing it with the learned potential PET-OMat"}, "ground_state": {"method": "r²SCAN", "program": "dft", "energy_above_hull_meV_per_atom": 2, "magnetic_order": "none"}, "notes_on_the_results": {"notes": ["A separate calculation of its harmonic spectrum, by frozen waves, found no imaginary mode at its own wavevectors."]}, "run_times": {"this_property": ["r²SCAN DFPT Γ-point phonons, permittivity and Born charges with their ground state (10 atoms, 96 k-points, 96-point k-mesh for the density and further k-points of its own for the field's response): 14 s on 16 vCPUs (AMD EPYC).", "r²SCAN DFPT Raman tensors and χ⁽²⁾ with their ground state (10 atoms, 36 k-points, 240-point k-mesh for the density and further k-points of its own for the field's response): 40 s on 16 vCPUs (AMD EPYC).", "Together these used 14 vCPU-minutes."]}}